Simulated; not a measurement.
{"formula": "Y2Pt5Zn5", "space_group": "Pmmm", "property": "electric field gradients and quadrupole couplings", "method": {"name": "r²SCAN", "program": "dft", "known_error": "These runs use's own PAW data, which differ from the ground state's."}, "notes": ["The gradients are for atoms at rest. Vzz is the tensor's principal value of largest size. A coupling is the size of eQVzz/h, for the isotope's tabulated quadrupole moment Q (Stone, IAEA, INDC(NDS)-0833, 2021). A site's number counts its element's sites in the structure's order.", "Spin–orbit coupling is left out, which can move the gradients at and beside Pt. In our tests it moved some heavy elements' by next to nothing, and Bi's in Bi₂Se₃ by over half."], "caution": "Some of these results are doubtful; see the notes after them.", "structure": {"cell": {"a": 4.307, "b": 5.206, "c": 9.179}, "sites": [["Y", "1a", 0, 0, 0], ["Y", "1g", 0, 0.5, 0.5], ["Pt", "1d", 0.5, 0, 0.5], ["Pt", "2q", 0, 0, 0.3201], ["Pt", "2r", 0, 0.5, 0.1671], ["Zn", "1f", 0.5, 0.5, 0], ["Zn", "4v", 0.5, 0.2486, 0.2491]], "relaxed_in": "r²SCAN", "starting_structure": "a calculated one from the Alexandria database"}, "values": {"sites": {"Y1": {"Vzz_1e21_V_per_m2": 16.8, "asymmetry": 0.07}, "Y2": {"Vzz_1e21_V_per_m2": 14.5, "asymmetry": 0.06}, "Pt1": {"Vzz_1e21_V_per_m2": 21.9, "asymmetry": 0.2, "Vzz_axis": "along b"}, "Pt2": {"Vzz_1e21_V_per_m2": 9.75, "asymmetry": 0.0, "Vzz_axis": "along c"}, "Pt3": {"Vzz_1e21_V_per_m2": -5.11, "asymmetry": 0.52, "Vzz_axis": "along b"}, "Zn1": {"Vzz_1e21_V_per_m2": 7.69, "asymmetry": 0.54, "isotope": "67Zn", "quadrupole_coupling_size_MHz": 22.7, "highest_NQR_line_MHz": 6.48}, "Zn2": {"Vzz_1e21_V_per_m2": 8.38, "asymmetry": 0.31, "isotope": "67Zn", "quadrupole_coupling_size_MHz": 24.7, "highest_NQR_line_MHz": 7.28}}}, "ground_state": {"method": "r²SCAN", "program": "dft", "energy_above_hull_meV_per_atom": 32, "magnetic_order": "none"}, "notes_on_the_results": {"notes": ["At Pt3, a coarser mesh of k-points changes the gradient by 14%.", "By Löwdin's projections in the DFT code, Pt1's d orbitals hold 9.20 electrons, and dxy + dx²−y² − (dxz + dyz)/2 − dz² is −0.10, with z along the axis of Vzz; Pt2's d orbitals hold 9.19 electrons, and dxy + dx²−y² − (dxz + dyz)/2 − dz² is +0.01, with z along the axis of Vzz; Pt3's d orbitals hold 9.25 electrons, and dxy + dx²−y² − (dxz + dyz)/2 − dz² is −0.02, with z along the axis of Vzz. These counts move charge from anions to cations, so they compare only between sites with like neighbours, and to about 0.03 electron. A positive imbalance makes Vzz more positive, but uneven p orbitals, which aren't counted, often outweigh it.", "The gradient at Pt1, Pt2 and Pt3 is what is left of large parts that cancel.", "At Y1, Y2, Zn1 and Zn2, a coarser mesh of k-points may change the gradient by up to a quarter, or by 0.04 × 10²¹ V/m² where it is small.", "We haven't compared a gradient at Pt1, Pt2 and Pt3 with measurement, so the known error doesn't cover it."]}, "run_times": {"this_property": ["r²SCAN single point with electric field gradients (12 atoms, 900 k-points): 85 s on 4 vCPUs (Intel Xeon).", "r²SCAN single point with electric field gradients on a coarser k-mesh as a check (12 atoms, 432 k-points): 1.9 min on 4 vCPUs (Intel Xeon).", "r²SCAN single point (12 atoms, 432 k-points): 49 s on 4 vCPUs (AMD EPYC).", "Together these used 16 vCPU-minutes."]}}